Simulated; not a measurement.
{"formula": "BiVO4", "space_group": "I4_1/a", "property": "dielectric response", "method": {"name": "r²SCAN perturbation theory, at 0 K", "program": "dft", "known_error": "In our tests of r²SCAN on salts of Pb or Bi, without spin–orbit coupling, the static permittivity was typically 17% from the measured one and up to 68% (12 crystals), and no electronic permittivity under 10 was compared with a measurement."}, "notes": ["The indices and the reflectance, at normal incidence, hold well below the gap and above the vibrations, and the polarisability is by Clausius and Mossotti's relation. A single permittivity is a mean over directions, and the single index and the reflectance follow from the mean electronic permittivity. The principal indices are listed lowest first, and the birefringence is their spread.", "Tensors have x along a and y in the plane of a and b, and a Born tensor is that of the atom at its site's listed position, with a row for each direction of the field.", "The listed frequencies are harmonic, at Γ and transverse, with each degenerate set given once. Stability away from Γ wasn't calculated.", "The remaining notes are on the crystal's structure and ground state.", "With spin–orbit coupling a gap in r²SCAN is usually too narrow, so it needn't be nearer the real one than the gap without."], "structure": {"origin_choice": 2, "cell": {"a": 5.121, "c": 11.621}, "sites": [["Bi", "4a", 0, 0.25, 0.125], ["V", "4b", 0, 0.25, 0.625], ["O", "16f", 0.1391, 0.0011, 0.7037]], "relaxed_in": "r²SCAN", "starting_structure": "a calculated one from the Materials Project"}, "values": {"static_permittivity": 74.7, "electronic_permittivity": 6.46, "ionic_permittivity": 68.2, "refractive_index": 2.54, "principal_refractive_indices": [2.406, 2.608, 2.608], "birefringence": 0.202, "reflectance_below_the_gap": 0.19, "electronic_polarisability_Å3_per_formula_unit": 11.7, "static_permittivity_tensor": [[67.0, 0, 0], [0, 67.0, 0], [0, 0, 90.2]], "electronic_permittivity_tensor": [[6.8, 0, 0], [0, 6.8, 0], [0, 0, 5.79]], "born_charges_e": [{"site": "Bi", "mean": 5.82, "tensor": [[5.8, -0.1, 0], [0.1, 5.8, 0], [0, 0, 5.85]]}, {"site": "V", "mean": 5.04, "tensor": [[5.58, -0.01, 0], [0.01, 5.58, 0], [0, 0, 3.96]]}, {"site": "O", "mean": -2.71, "tensor": [[-2.33, 1.54, -0.19], [1.49, -3.36, 1.42], [-0.2, 1.17, -2.45]]}], "infrared_active_frequencies_cm-1": [63, 100, 142, 275, 340, 421, 704, 715], "permittivity_that_each_adds": [26.9, 36.0, 1.37, 0.38, 0.44, 0.18, 2.33, 0.65], "other_optical_frequencies_cm-1": [55, 61, 129, 138, 223, 265, 274, 344, 352, 386, 393, 453, 707, 742, 814, 825], "highest_polar_longitudinal_frequency_cm-1": 887}, "measured": ["The measured highest Raman-active phonon that isn't an LO mode is 831 cm⁻¹, at room temperature, by Raman scattering, on single crystals and a powder, for the crystal whose published structure has space group C2/c (Pellicer-Porres et al., Physical Review B, 2018).", "The measured static permittivity is about 68, by microwave measurement at 5 GHz, on a polycrystal, for the crystal whose published structure has space group C2/c (quoted by Zhou et al., Journal of Materials Chemistry C, 2018).", "A measured frequency includes anharmonicity, which a harmonic one leaves out, and a mode that the measurement doesn't see can lie higher.", "A static permittivity can change greatly with temperature where a phonon is soft.", "Measured on BiVO4 (monoclinic scheelite (clinobisvanite), C2/c): highest zone-centre phonon 826 cm⁻¹ (powder, Raman spectroscopy).", "Measured on BiVO4 (C2/c): highest zone-centre phonon 820 cm⁻¹ (powder, symmetric V-O stretching, Raman-active modes only, Raman spectroscopy).", "Measured on BiVO4 (phase not stated): refractive index 2.45 (single crystal, at 670 nm, mean refractive index).", "Measured on BiVO4 (phase not stated): refractive index 2.45 (at 670 nm, mean index).", "Measured on BiVO4 (C2/c): static permittivity 68 (ceramic, microwave frequency).", "Measured on BiVO4 (monoclinic scheelite): static permittivity 68 (ceramic, at microwave frequency)."], "ground_state": {"method": "r²SCAN", "program": "dft", "energy_above_hull_meV_per_atom": 0, "magnetic_order": "none"}, "notes_on_the_results": {"notes": ["Of the 68.2 that the ions add to the mean permittivity, 36.0 comes from the vibration at 100 cm⁻¹ (kinetic energy 54% O, 27% Bi and 19% V) and 26.9 from that at 63 cm⁻¹ (35% Bi, 35% O and 30% V). The polar vibrations' mean frequency, weighted by what each adds and taken over inverse squares, is 81 cm⁻¹.", "The lowest optical vibration's kinetic energy is 89% Bi, and the highest one's 100% O.", "The structure's symmetry forbids piezoelectricity.", "The remaining notes are on the crystal's structure and ground state.", "The crystal's relaxation began in space group C2/c with 12 atoms in the primitive cell, and ended within 0.03 Å of the higher symmetry of space group I4_1/a.", "Without spin–orbit coupling, a wide gap in r²SCAN of an oxide of Bi is typically within about 10% of the measured edge of absorption."]}, "run_times": {"this_property": ["r²SCAN DFPT Γ-point phonons, permittivity and Born charges with their ground state (12 atoms, 128 k-points, 128-point k-mesh for the field's response in a reduced basis): 6.0 min on 16 vCPUs (AMD EPYC)."]}}